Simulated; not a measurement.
{"fragment": "CH4", "formula": "CH4", "face": "HfSi(210)", "about": "Part of a network of reactions for the thermal atomic layer deposition of HfSi on itself. The slab was cut from the crystal at rev-vdW-DF2's lattice (a = 6.878, b = 3.778, c = 5.234 Å), and is 6.0 Å thick, with its lowest 42% of atoms held and Si outermost. In rev-vdW-DF2 it had the lowest surface energy of 39 endings of 9 low-index faces that aren't polar, each in its smallest cell, at chemical potentials midway between those of the film's equilibria with its two neighbouring solids. In rev-vdW-DF2's tests of this slab with Cl, CO and an adatom, a finer k-mesh than the energies' moved an energy of adsorption by up to 0.004 eV (0.2%), a wider cell (where the site was the same) by 0.009 eV (0.5%), and more held layers by 0.07 eV (4.1%), where the percentages are of those energies' mean size.", "method": "Plane-wave PAW DFT. rev-vdW-DF2 made the structures and vibrations, from starts that learned potentials proposed, and r²SCAN+rVV10, optB88-vdW and RPBE are single points on those structures. optB88-vdW is close kin to rev-vdW-DF2, so their agreement shows little, and RPBE has no dispersion, so it binds large fragments too weakly. A star marks what is adsorbed. Each fragment is alone in its cell on a clean face, where a film that grows is crowded and rough. Energies are electronic, with no zero-point energy unless they say so. The slab is Hf24Si24, with its lowest 20 atoms held, in a cell of 1.07 nm² by 22.5 Å, with a dipole correction. Its k-mesh is 2×2 shifted for structures and 3×3 for energies, which are extrapolated from a Gaussian smearing of 0.2 eV. Each energy had a search for lower electronic states. rev-vdW-DF2's also tested for a magnet, and the other methods have spin only where it found one. Free molecules and solids were relaxed in rev-vdW-DF2 too, in cells and meshes of their own, and each method has one cutoff for them and the slab. Atoms count as bonded within 1.22 times the sum of their covalent radii plus 0.1 Å, and hollows of different stacking aren't told apart. Wavenumbers are with the slab held still, so by the reduced mass the stretch of a bond to one of its atoms is too low, by up to about half where that atom is much the lighter.", "search": "The learned potential PET-MAD relaxed 32 starts, which were made by docking it at random sites. It then tried 16 changes to the lowest. Another learned potential relaxed 96 more starts. DFT relaxed 4 of the proposed structures.", "known_errors": ["Against 9 binding energies of H, O and small molecules on Ru, Rh and Ir, derived from measurements, the mean absolute error was 0.33 eV (29% of the mean size) in rev-vdW-DF2, 0.49 (43%) in r²SCAN+rVV10, 0.33 (29%) in optB88-vdW and 0.29 (25%) in RPBE. In rev-vdW-DF2, all of them were too strong. RPBE's error is mostly that of NH₃ and two alkanes, which it binds too weakly or not at all. In rev-vdW-DF2, 7 differences between them of over 0.2 eV (0.61 on average) were 25% off, and 100% had the right sign. So rev-vdW-DF2 missed our pass mark (0.2 eV and 25%, with differences under 50% off and 85% right in sign). Trends between faces are barely tested. No measured case had a halogen, a precursor or a large ligand, or was on Mo or a compound.", "A random 75 early fragments were searched again, about three times as hard and from another seed. In rev-vdW-DF2 that found a state over 0.1 eV lower (3% of a mean formation energy) in 6 of them, by at most 0.8 eV. The larger ones among them had had about 50 to 65 starts on PET-MAD, where later ones have 112."], "adsorption_energy_eV": {"reaction": "CH4(g) → CH4*", "rev-vdW-DF2": -0.3, "r²SCAN+rVV10": -0.36, "optB88-vdW": -0.32, "RPBE": 0.07, "range": "0.43 eV, 164% of their mean size (0.06 eV without RPBE)", "signs": "differ, but only by RPBE's"}, "desorption": {"about": "Whole, by detailed balance with an ideal gas, assuming that every collision sticks with no barrier, on 15 sites a nm². It may react sooner. The adsorbate's atoms vibrate harmonically on a rigid slab, with imaginary modes and those under 50 cm⁻¹ raised to that, which understates the entropy of what is loosely bound.", "°C": [200, 300, 400], "rev-vdW-DF2_zero_point_change_on_adsorbing_eV": 0.04, "free_energy_of_adsorption_at_10_Pa_eV": {"rev-vdW-DF2": [0.67, 0.86, 1.05], "r²SCAN+rVV10": [0.61, 0.8, 0.99], "optB88-vdW": [0.66, 0.85, 1.03]}, "log10_rate_constant_per_s": {"rev-vdW-DF2": [11.5, 11.9, 12.1], "r²SCAN+rVV10": [10.8, 11.3, 11.6], "optB88-vdW": [11.3, 11.7, 12.0], "range": [0.7, 0.6, 0.5]}, "unbound_at_this_structure_or_too_weakly_bound_for_a_rate_in": ["RPBE"]}, "in_rev-vdW-DF2": {"bonded": "no bond to the slab", "bonds_to_the_slab_Å": "none, and the nearest contact is 2.44 Å", "own_bonds_Å": {"C1–H2": 1.11, "C1–H3": 1.11, "C1–H4": 1.09, "C1–H5": 1.09}, "bader_charge_e": -0.03, "bader_charges_e": {"C1": -0.06, "H2": -0.03, "H3": -0.02, "H4": 0.04, "H5": 0.04}, "work_function_eV": {"clean": 4.4, "with_it": 4.05}, "largest_move_of_a_slab_atom_Å": 0.07, "wavenumbers_cm-1": "69 95 120 154 207 335 1189 1303 1331 1456 1517 2830 2916 3020 3079", "structure_Å": "C1 0.00 0.00 2.51; H2 -0.60 0.65 1.84; H3 0.68 -0.70 1.97; H4 -0.70 -0.60 3.09; H5 0.62 0.65 3.14"}, "run_times": ["a search for a fragment's poses with the learned potential PET-MAD (53 atoms): 139 s on 16 vCPUs (AMD EPYC).", "relaxations with a learned potential, and not DFT (53 atoms): 16 s on one shared H100.", "rev-vdW-DF2 relaxation of a slab, 5 runs (48 to 53 atoms): 69 to 318 s each on 16 vCPUs (AMD EPYC, Intel Xeon).", "rev-vdW-DF2 single point on a slab, with a search for lower electronic states, 3 runs (48 to 53 atoms): 25 to 248 s each on 16 vCPUs (Intel Xeon).", "r²SCAN+rVV10 single point on a slab, with a search for lower electronic states, 2 runs (48 to 53 atoms): 90 to 535 s each on 16 vCPUs (AMD EPYC, Intel Xeon).", "optB88-vdW single point on a slab, with a search for lower electronic states, 2 runs (48 to 53 atoms): 50 to 54 s each on 16 vCPUs (AMD EPYC, Intel Xeon).", "RPBE single point on a slab, with a search for lower electronic states, 2 runs (48 to 53 atoms): 24 to 65 s each on 16 vCPUs (AMD EPYC, Intel Xeon).", "rev-vdW-DF2 force constants of an adsorbate by finite differences in the DFT code (53 atoms): 480 s on 16 vCPUs (AMD EPYC)."]}